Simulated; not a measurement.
{"formula": "MgNiSi2", "space_group": "P2_1/m", "property": "relaxed structure and formation energy", "method": {"name": "r²SCAN", "program": "dft", "known_error": "On alloys and other crystals with few anions or none in our tests, it missed measured formation enthalpies by 0.05 eV per atom and volumes by 1.5% on average. Its competing phases and elements may have used one too. Put on one zero, their energies agreed within 0.13 meV per atom in nine of ten, but about one magnetic run in fifty ended in another state."}, "notes": ["The hull is built from a list of measured and predicted phases of these elements, in the same method. Most of those were relaxed by a learned potential and then loosely by DFT, which in a few left the potential's cell as it was.", "In our tests the cohesive energies of 22 transition metals missed by 0.4 eV per atom on average, and a compound carries its elements' errors in proportion.", "The states at the Fermi level are averaged over about 0.1 eV.", "A label such as Si1 counts that element's sites, in the structure's order.", "The formation energy is relative to hcp Mg, ferromagnetic fcc Ni and diamond Si.", "Our list of phases has no other structure of this formula, so none was compared."], "structure": {"cell": {"a": 3.695, "b": 3.645, "c": 8.851, "beta": 98.38}, "sites": [["Mg", "2e", 0.1423, 0.25, 0.2223], ["Ni", "2e", 0.3086, 0.25, 0.6645], ["Si", "2e", 0.4212, 0.25, 0.9217], ["Si", "2e", 0.7498, 0.25, 0.4999]], "relaxed_in": "r²SCAN", "before_relaxation": {"source": "a calculated one from the Alexandria database", "space_group": "P2_1/m", "cell": {"a": 3.688, "b": 3.674, "c": 8.932, "beta": 97.32}, "sites": [["Mg", "2e", 0.1542, 0.25, 0.2249], ["Ni", "2e", 0.3023, 0.25, 0.6659], ["Si", "2e", 0.4072, 0.25, 0.9235], ["Si", "2e", 0.7495, 0.25, 0.4989]]}}, "values": {"formation_energy_eV_per_atom": -0.302, "energy_above_hull_meV_per_atom": 35, "cohesive_energy_eV_per_atom": 4.23, "band_gap_eV": 0.0, "states_at_fermi_level_per_eV_per_atom": 0.28, "unenhanced_sommerfeld_coefficient_mJ_per_K2_per_mol_of_atoms": 0.66, "density_g_per_cm3": 3.92, "volume_Å3_per_atom": 14.74, "magnetic_order": "none", "dimensions_of_bonding": 3, "is_polar": false, "nearest_neighbours_Å": {"Ni–Si": 2.25, "Mg–Ni": 2.76}, "neighbours": {"Mg": "4 Ni (2 at 2.76 and 2 at 2.80 Å) and 9 Si at 2.85 to 3.08 Å [1 more Si at 3.48 Å]", "Ni": "5 Si at 2.25 to 2.35 Å and 4 Mg (2 at 2.76 and 2 at 2.80 Å)", "Si1": "1 Ni at 2.25 Å, 2 Si at 2.31 Å and 5 Mg (2 at 2.85, 2 at 2.92 and 1 at 2.99 Å) [1 more Mg at 3.48 Å]", "Si2": "4 Ni (2 at 2.32, 1 at 2.34 and 1 at 2.35 Å), 4 Si (2 at 2.59 and 2 at 2.60 Å) and 4 Mg (1 at 3.03, 2 at 3.04 and 1 at 3.08 Å) [distorted cuboctahedron]"}, "shortest_distances_of_other_pairs_Å": {"Mg–Mg": 3.65, "Ni–Ni": 3.65}, "lowest_mixture_of_other_formulas": [{"formula": "MgNi3Si6", "space_group": "R-3m", "share_of_atoms": 0.625, "formation_energy_eV_per_atom": -0.349, "structure_is_by_analogy": true}, {"formula": "Mg2Si", "space_group": "Fm-3m", "share_of_atoms": 0.188, "formation_energy_eV_per_atom": -0.204, "structure_is_from": "the Materials Project"}, {"formula": "MgNiSi", "space_group": "Pnma", "share_of_atoms": 0.188, "formation_energy_eV_per_atom": -0.431, "structure_is_by_analogy": true}], "energy_above_that_mixture_meV_per_atom": 35}, "notes_on_the_results": {"notes": ["DFT reaches this structure both by itself and after a learned potential has taken the relaxation's first steps. No distortion of lower symmetry was looked for, except any that an order of spins or orbitals brings, so the crystal may be unstable against one.", "The relaxed crystal is itself among the listed phases, one from Alexandria.", "No lower state came from starting with parallel spins."]}, "run_times": {"relaxation_and_ground_state": ["The learned potential PET-OMat, first guess at the structure, which DFT may not use (8 atoms): 16 s on 4 vCPUs (Intel Xeon).", "r²SCAN single point, 6 runs (8 atoms): from 7 s (80 k-points, spin-polarised) to 24 s (792 k-points) on 4 vCPUs, summing to 95 s.", "r²SCAN relaxation, 2 runs (8 atoms): 7 s (120 k-points, 5 steps) and 19 s (320 k-points, 7 steps) on 4 vCPUs (AMD EPYC).", "r²SCAN single point with band energies (8 atoms, 396 k-points, bands at 525 k-points): 14 s on 4 vCPUs (AMD EPYC 9R45).", "Together these used 10 vCPU-minutes."]}}